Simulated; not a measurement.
{"formula": "Y3PtAl3Si2", "space_group": "P-62m", "property": "plasma frequency and Fermi velocity", "method": {"name": "r²SCAN", "program": "The DFT code and BoltzTraP2 26.3.1", "known_error": "In our tests on 28 metals, its plasma frequencies missed the measured ones by 13% in the median and were mostly too high, most of all in the magnets Fe and FeSn, at 1.7 and 2.6 times the measured."}, "notes": ["BoltzTraP2 interpolated the bands from 126 irreducible k-points. The sums over the Fermi surface are at 300 K, without spin–orbit coupling. The plasma frequency is Drude's, unscreened. All electrons are taken to have one mean free path λ, which isn't calculated. Correlations that make electrons heavier are left out."], "values": {"plasma_frequency_eV": 3.19, "rms_fermi_velocity_1e5_m_per_s": 4.24, "resistivity_times_mean_free_path_1e-16_ohm_m2": 22.8, "lowest_plasma_frequency_eV": 2.89, "highest_plasma_frequency_eV": 3.33, "resistivity_times_mean_free_path_along_best_axis_1e-16_ohm_m2": 21.6, "resistivity_times_mean_free_path_along_worst_axis_1e-16_ohm_m2": 25.8}, "structure": {"cell": {"a": 6.9, "c": 4.224}, "sites": [["Y", "3f", 0.4178, 0, 0], ["Pt", "1a", 0, 0, 0], ["Al", "3g", 0.7651, 0, 0.5], ["Si", "2d", "1/3", "2/3", 0.5]], "relaxed_in": "r²SCAN", "starting_structure": "a calculated one from the Open Quantum Materials Database"}, "ground_state": {"method": "r²SCAN", "program": "dft", "energy_above_hull_meV_per_atom": 0, "magnetic_order": "none"}, "notes_on_the_results": {"notes": ["The plasma frequency is 3.33 eV in the ab plane and 2.89 along c, with a root mean square of 3.19. On their own k-mesh, these sums have 0.42 states per eV and atom at the Fermi level.", "The resistivity times λ is 21.6 × 10⁻¹⁶ Ω m² in the ab plane and 25.8 along c, with a harmonic mean of 22.8."]}, "run_times": {"this_property": ["r²SCAN single point with band energies (9 atoms, 324 k-points, bands at 48 k-points): 14 s on 4 vCPUs (AMD EPYC).", "r²SCAN single point with band energies, 2 runs (9 atoms, 324 k-points): 7 s (bands at 126 k-points) and 13 s (bands at 320 k-points) on 16 vCPUs (AMD EPYC).", "BoltzTraP2, band interpolation and Boltzmann transport, 2 runs (9 atoms, 5 bands): 5 s (48 irreducible k-points) and 5 s (126 irreducible k-points) on 4 vCPUs (AMD EPYC).", "Together these used 6.9 vCPU-minutes."]}}